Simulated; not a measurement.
{"formula": "Ca2Ir3Sn", "space_group": "R-3m", "property": "Mössbauer parameters", "of": {"nucleus": "119Sn"}, "method": {"name": "r²SCAN", "program": "dft", "known_error": "In our tests its isomer shifts missed 27 measured ones by 0.12 mm/s on average, and its splittings were typically a quarter off, and too large for tin(II)."}, "notes": ["The parameters are for atoms at rest. Velocities are for the γ ray of 23.87 keV. The splitting has the sign of eQVzz, for the excited level's tabulated quadrupole moment Q of −132 mb (Stone, IAEA, INDC(NDS)-0833, 2021).", "The isomer shift is against CaSnO₃ or SnO₂, from the density at the nucleus by a straight line that is fitted to the measured shifts of 27 sites. How well it ranks similar crystals hasn't been tested.", "Spin–orbit coupling is left out, which can move the gradients at and beside Ir and Sn. In our tests it moved some heavy elements' by next to nothing, and Bi's in Bi₂Se₃ by over half."], "caution": "The crystal's structure or ground state is in some doubt; see the notes after the results.", "structure": {"cell": {"a": 5.559, "c": 12.875}, "sites": [["Ca", "6c", 0, 0, 0.3774], ["Ir", "9d", 0.5, 0, 0.5], ["Sn", "3a", 0, 0, 0]], "relaxed_in": "r²SCAN", "starting_structure": "a calculated one from the Alexandria database"}, "values": {"sites": {"Sn": {"isomer_shift_mm_per_s": 1.46, "quadrupole_splitting_mm_per_s": 0.87, "Vzz_1e21_V_per_m2": -10.5, "asymmetry": 0, "Vzz_axis": "along c"}}}, "ground_state": {"method": "r²SCAN", "program": "dft", "energy_above_hull_meV_per_atom": 75, "magnetic_order": "none"}, "notes_on_the_results": {"notes": ["By Löwdin's projections, Sn's valence shell holds 1.32 s and 2.94 p electrons, of which the p orbital along the axis of Vzz holds 1.00 electrons, and the two across it 0.97 each on average. These counts move charge from anions to cations, so they compare only between sites with like neighbours, and to about 0.03 electron. In our tests an imbalance of under 0.2 electron followed the gradient poorly. In a few test crystals an s electron was worth about +3.6 mm/s of shift, and a p electron −0.4.", "The remaining notes are on the crystal's structure and ground state.", "Spin–orbit coupling takes the ground state's density of states at the Fermi level from 0.70 to 0.93 per eV per atom. So large a change may come from a sharp peak, and is then unreliable."]}, "run_times": {"this_property": ["r²SCAN single point with electric field gradients (6 atoms, 15×15×15 k-mesh): 12 s on 16 vCPUs (Intel Xeon).", "r²SCAN single point with electric field gradients (6 atoms, 12×12×12 k-mesh): 24 s on 4 vCPUs (Intel Xeon).", "r²SCAN single point (6 atoms, 9×9×9 k-mesh): 21 s on 4 vCPUs (Intel Xeon).", "Together these used 6.2 vCPU-minutes."]}}